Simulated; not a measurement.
{"formula": "MgRh2Ga5", "space_group": "Immm", "property": "orbital make-up of the electronic states", "method": {"name": "r²SCAN, with Löwdin's projections of the states", "program": "our DFT code", "known_error": "In our tests on 61 crystals, our DFT code and VASP agreed within 0.05 eV on a centre and 1 point on a share nine times in ten, but another choice of orbitals often changes a share by 10 to 60% of itself, and typically moves a centre by 0.1 eV, or by 0.3 for an early metal's d and 0.7 for a metal's p."}, "notes": ["Our DFT code projects the states on free atoms' orbitals, made orthogonal by Löwdin's method, and our own script averages over energy, so counts and shares are approximate.", "A shell's centre is the mean energy of the middle 80% of its filled states, over all its element's atoms, and its marks are the means around their 10% and 90% points. Its count includes its share of the bonds, so a formally empty shell has one too.", "Energies are from the Fermi level, and states are counted down to −12 eV, or −17 for Ga 4s and Ga 4p. A shell may have gaps between its marks, so its centre is a mean and needn't be a level. Weight in a distant band can pull a mark far out, and the centre too.", "Densities of states are of both spins, and are converged to about 5%, except beside narrow peaks and in dips. Those at the Fermi level are averaged over about 0.1 eV, so beside a steep edge they take in its tail.", "The rest of the states lies in shells that aren't named, such as most elements' outer s, or in no orbital, as between the atoms. Most metals' empty p shells aren't projected on, so their neighbours' counts and shares take in part of that weight."], "values": {"filled_shells": {"Rh 4d": {"electrons_per_atom": 8.5, "centre_eV": -2.9, "lower_mark_eV": -4.8, "upper_mark_eV": -1.4}, "Ga 4s": {"electrons_per_atom": 1.0, "centre_eV": -6.76, "lower_mark_eV": -10.5, "upper_mark_eV": -2.2}, "Ga 4p": {"electrons_per_atom": 2.1, "centre_eV": -4.18, "lower_mark_eV": -9.1, "upper_mark_eV": -0.8}}, "states_at_the_fermi_level_per_eV_per_atom": 0.33, "mean_states_per_eV_per_atom_in_ranges_from_the_fermi_level": {"−1.5 to 0 eV": 0.41, "−0.3 to 0 eV": 0.27, "0 to 0.3 eV": 0.32, "0 to 1.5 eV": 0.32}, "shares_at_the_fermi_level_percent": {"Ga 4p": 40, "Rh 4d": 36, "Ga 4s": 13, "the rest": 11}, "states_at_the_fermi_level_per_eV_per_atom_of_its_element": {"Rh 4d": 0.48, "Ga 4s": 0.067, "Ga 4p": 0.21}}, "structure": {"cell": {"a": 3.192, "b": 8.192, "c": 9.71}, "sites": [["Mg", "2a", 0, 0, 0], ["Rh", "4j", 0.5, 0, 0.2447], ["Ga", "2d", 0.5, 0, 0.5], ["Ga", "8l", 0, 0.2136, 0.3583]], "relaxed_in": "r²SCAN", "starting_structure": "a calculated one from the Alexandria database"}, "ground_state": {"method": "r²SCAN", "program": "our DFT code", "energy_above_hull_meV_per_atom": 97, "magnetic_order": "none"}, "notes_on_the_results": {"notes": ["Within 1.5 eV of the Fermi level the density of states, per eV and atom and averaged over about 0.1 eV, is highest (0.65) at −1.45 eV. Within 1.5 eV of the Fermi level it is lowest (0.25) at −0.25 eV."]}, "run_times": {"this_property": ["Our DFT code, r²SCAN single point with density of states (8 atoms, 12×12×12 k-mesh, 22×22×22 k-mesh for the density of states): 58 s on 16 vCPUs (AMD EPYC)."]}}